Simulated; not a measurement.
{"formula": "Sc3PdAu2", "space_group": "P4/mmm", "property": "orbital make-up of the electronic states", "method": {"name": "r²SCAN, with Löwdin's projections of the states", "program": "our DFT code", "known_error": "In our tests on 61 crystals, our DFT code and VASP agreed within 0.05 eV on a centre and 1 point on a share nine times in ten, but another choice of orbitals often changes a share by 10 to 60% of itself, and typically moves a centre by 0.1 eV, or by 0.3 for an early metal's d and 0.7 for a metal's p."}, "notes": ["Our DFT code projects the states on free atoms' orbitals, made orthogonal by Löwdin's method, and our own script averages over energy, so counts and shares are approximate.", "A shell's centre is the mean energy of the middle 80% of its filled states, over all its element's atoms, and its marks are the means around their 10% and 90% points. Its count includes its share of the bonds, so a formally empty shell has one too.", "Energies are from the Fermi level, and states are counted down to −12 eV, or −17 for Sc 3d. A shell may have gaps between its marks, so its centre is a mean and needn't be a level. Weight in a distant band can pull a mark far out, and the centre too.", "Densities of states are of both spins, and are converged to about 5%, except beside narrow peaks and in dips. Those at the Fermi level are averaged over about 0.1 eV, so beside a steep edge they take in its tail.", "The rest of the states lies in shells that aren't named, such as most elements' outer s, or in no orbital, as between the atoms. Most metals' empty p shells aren't projected on, so their neighbours' counts and shares take in part of that weight.", "The d shell of Sc is wide enough to take in part of the neighbours' states, so its weight in the filled states and at the Fermi level can be too high.", "These states are calculated without spin–orbit coupling, which would split Au 5d."], "structure": {"cell": {"a": 3.36, "c": 10.033}, "sites": [["Sc", "1a", 0, 0, 0], ["Sc", "2g", 0, 0, 0.3398], ["Pd", "1d", 0.5, 0.5, 0.5], ["Au", "2h", 0.5, 0.5, 0.1722]], "relaxed_in": "r²SCAN", "starting_structure": "a calculated one from the Alexandria database"}, "values": {"filled_shells": {"Sc 3d": {"electrons_per_atom": 1.8, "centre_eV": -2.42, "lower_mark_eV": -5.6, "upper_mark_eV": -0.3}, "Pd 4d": {"electrons_per_atom": 9.3, "centre_eV": -3.62, "lower_mark_eV": -4.5, "upper_mark_eV": -2.6}, "Au 5d": {"electrons_per_atom": 9.6, "centre_eV": -5.25, "lower_mark_eV": -6.0, "upper_mark_eV": -4.1}}, "states_at_the_fermi_level_per_eV_per_atom": 0.6, "mean_states_per_eV_per_atom_in_ranges_from_the_fermi_level": {"−1.5 to 0 eV": 0.53, "−0.3 to 0 eV": 0.62, "0 to 0.3 eV": 0.69, "0 to 1.5 eV": 1.13}, "shares_at_the_fermi_level_percent": {"Sc 3d": 60, "Au 5d": 5, "Pd 4d": 5, "the rest": 30}, "states_at_the_fermi_level_per_eV_per_atom_of_its_element": {"Sc 3d": 0.72, "Pd 4d": 0.18, "Au 5d": 0.092}}, "ground_state": {"method": "r²SCAN", "program": "our DFT code", "energy_above_hull_meV_per_atom": 6, "magnetic_order": "none"}, "notes_on_the_results": {"notes": ["Within 1.5 eV of the Fermi level the density of states, per eV and atom and averaged over about 0.1 eV, is highest (1.75) at +0.80 eV. Within 1.5 eV of the Fermi level it is lowest (0.30) at the lower end of that range."]}, "run_times": {"this_property": ["Our DFT code, r²SCAN single point with density of states (6 atoms, 484 k-points, 2,800-point k-mesh for the density of states): 40 s on 4 vCPUs (AMD EPYC)."]}}